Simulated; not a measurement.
{"formula": "Cs2PdSe8", "space_group": "I4_1/acd", "property": "an insulator's band gap by Slater's half-occupation idea, a semilocal stand-in for GW", "method": {"name": "the DFT-1/2 method, starting from the crystal as relaxed in r²SCAN+rVV10", "program": "VASP 6.6.1; Quantum ESPRESSO 7.5 for the free atoms' tabulated potentials", "run_in": "PBEsol-1/2", "in_general": "Ferreira, Marques and Teles's method (2008) adds to PBEsol the change in an atom's potential on losing half an electron, cut off to give the widest gap. It is self-consistent, without spin–orbit coupling. Against Tran and Blaha's measured gaps (2017), ours average 0.3 eV too wide for 32 semiconductors (at worst 1.0), and too narrow for five wide-gap oxides (0.5), seven wide-gap halides (1.0), and copper(I) oxide and halides (0.9). Quantum ESPRESSO's atomic code gives that change in the potential, and VASP the levels. Our own scripts trim the change, add it to the PAW data, choose the shells and radii, and find the band edges.", "caveats": ["Its base functional and its rule for d shells were kept here partly because the alternatives overshot measured gaps further, and this crystal may have been among those compared."]}, "caution": "Some of these results are doubtful; see the notes after them.", "structure": {"origin_choice": 2, "cell": {"a": 15.015, "c": 12.819}, "sites": [["Cs", "16f", 0.1164, 0.3664, 0.125], ["Pd", "8a", 0, 0.25, 0.375], ["Se", "32g", 0.0295, 0.0902, 0.8856], ["Se", "32g", 0.0953, 0.0031, 0.343]], "relaxed_in": "r²SCAN+rVV10", "starting_structure": "a calculated one from the Materials Project"}, "values": {"band_gap_in_PBEsol-1/2_in_eV": 1.35, "excess_of_the_least_direct_gap_over_the_band_gap_in_PBEsol-1/2_in_eV": 0}, "notes_on_the_results": {"notes": ["Band gap in PBEsol-1/2, by VASP, on the structure that r²SCAN+rVV10 gave: 1.35 eV, direct, at a point near k = (1, 0, 0.07). Here k is in the reciprocal axes of the conventional cell.", "In plain PBEsol, the valence top's projection on the atoms' orbitals is 67% Se p and 29% Pd d. Half an electron was taken from Pd 4d. A quarter of an electron was taken from Se 4p, since its atoms are bonded to corrected atoms and share the hole with them.", "The radii were scanned on a coarser k-mesh, where plain PBEsol gives a gap of 1.10 eV. Each shell was scanned with the other kept shells corrected. With Se 4p's potential cut off at 1.55, 1.81 and 2.12 Å, the gap is 1.31, 1.35 and 1.30 eV, against 1.19 without it, so 1.80 Å was taken, at the peak of a curve through those. With Pd 4d's potential cut off at 1.60, 1.87 and 2.19 Å, the gap is 1.34, 1.35 and 1.34 eV, against 1.22 without it, so 1.87 Å was taken.", "With the correction, the projection is 79% Se p and 18% Pd d at the valence top, and 69% Se p, 13% Pd d and 11% Se s at the conduction bottom. Both edges have much Se p in them. The correction lowers all of a shell's orbitals alike, so the method is unreliable for such a gap.", "Band gap in r²SCAN+rVV10 itself, by our DFT code in the ground state: 1.37 eV, direct, at a point near k = (1, 0, 0.07)."], "on_the_method": {"caveats": ["With the correction, the projection is 79% Se p and 18% Pd d at the valence top, and 69% Se p, 13% Pd d and 11% Se s at the conduction bottom. Both edges have much Se p in them. The correction lowers all of a shell's orbitals alike, so the method is unreliable for such a gap."]}}, "run_times": {"this_calculation": ["VASP, PBEsol-1/2 ground state and band-edge search, with the coarser runs that choose the correction (44 atoms, 2×2×2 k-mesh): 75 min on 60 vCPUs (AMD EPYC)."]}}